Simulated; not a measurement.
{"title": "Cl* + H* → HCl(g), at neighbouring atoms of two dimers in one row (Ge–Cl and Ge–H) on Ge(001)-2×1, with one Sn atom as the first atom's partner in its dimer", "sort": "recombinative desorption", "process": "epitaxy on Ge from the vapour, or its doping, pretreatment or contamination", "equation": "Cl* + H* → HCl(g)", "surface": "Ge(001)-2×1, with one Sn atom as the first atom's partner in its dimer: rows of dimers, eight to a cell. It is clean but for the reacting site. The site is neighbouring atoms of two dimers in one row (Ge and Ge), of which the first bears Cl and the second H. In the equation, * marks a group on the surface.", "series": [{"series": "recombinative desorption, as a guest atom changes (reaction: Cl* + H* → HCl(g); crystal: Ge; face: (001)-2×1; cover of the other sites: none; at neighbouring atoms of two dimers in one row (Ge–Cl and Ge–H))", "what_changes": "a guest atom", "here": "with one Sn atom as the first atom's partner in its dimer"}, {"series": "recombinative desorption, as the crystal changes (reaction: Cl* + H* → HCl(g); face: (001)-2×1; cover of the other sites: none; site: neighbouring atoms of two dimers in one row; a guest atom: with one Sn atom as the first atom's partner in its dimer)", "what_changes": "the crystal", "here": "Ge, at neighbouring atoms of two dimers in one row (Ge–Cl and Ge–H)"}, {"series": "recombinative desorption, as the reaction changes (crystal: Ge; face: (001)-2×1; cover of the other sites: none; site: neighbouring atoms of two dimers in one row; a guest atom: with one Sn atom as the first atom's partner in its dimer)", "what_changes": "the reaction", "here": "Cl* + H* → HCl(g), at neighbouring atoms of two dimers in one row (Ge–Cl and Ge–H)"}, {"series": "recombinative desorption, as the cover of the other sites changes (reaction: Cl* + H* → HCl(g); crystal: Ge; face: (001)-2×1; a guest atom: with one Sn atom as the first atom's partner in its dimer; at neighbouring atoms of two dimers in one row (Ge–Cl and Ge–H))", "what_changes": "the cover of the other sites", "here": "none"}], "method": {"slab": "The slab has 7 atomic layers, and was built at the bulk's r²SCAN+rVV10 lattice constants. Its lowest two layers are held, as is the underside's ending of H. The top's reconstruction and cover were chosen, and weren't tested against others. For this record DFT relaxed all but the 64 held atoms of the slab's 146 (SnGe₁₁₁H₃₃Cl), in a periodic cell of 16.00 by 16.00 Å at 90° (2.56 nm²) that is 25 Å high.", "dft": "Plane-wave PAW DFT in our DFT code, with a cutoff of 510 eV (around which the plane waves fade out), the single k-point (0.25, 0.25), Gaussian smearing of 0.02 eV and a dipole correction. Each gas is one molecule in a box, at the same cutoff. Structures were converged on r²SCAN+rVV10's own forces, to 0.03 eV/Å unless a doubt says otherwise, by our optimiser, in which a learned potential only chooses the next point. Each energy is then a single point with a search for lower electronic states, magnetic ones included. The values in HSE06-D3(BJ), rev-vdW-DF2 and RPBE are such single points on r²SCAN+rVV10's structures, and not those methods' own minima or saddles. RPBE has no dispersion term, so can put a state that dispersion binds, as it does a large adsorbed molecule, far too high.", "search": "Paths were searched with the potential PET-MAD (PET-MAD-S 1.6, learned from r²SCAN without spin), with D3(BJ) added. From 1 choice of reacting atoms it relaxed 95 poses with the bonds half made, tried to climb from 1 of them to saddles, and drove the bonds from 10 other starts, and found 11 paths, repeats included. One of the lowest paths was then tried in DFT. Each saddle has a negative curvature in DFT, and was followed down on both sides. A lower path, or another reaction altogether, may exist.", "zero_point_terms": "They are harmonic, from the vibrations of 9 atoms at and around the reacting bonds, with all the others held. Each is for r²SCAN+rVV10's own states, and needn't suit a method whose value is between others."}, "known_errors": ["This sort of step missed our check against measurements. Against 6 measured barriers to the desorption of H₂ from Si, Ge and diamond, and of HCl and HBr from Ge, with zero-point terms added and the lowest of our mechanisms for each, r²SCAN+rVV10 was off by 0.33 eV on average (15% of their mean size), and too high in 4. On the same structures the error was 0.34 eV (15%) in HSE06-D3(BJ), 0.43 eV (19%) in rev-vdW-DF2, 0.49 eV (21%) in RPBE. Of 8 differences over 0.3 eV between those cases, r²SCAN+rVV10 had the right sign in 8, and was off by 0.63 eV (39%) on average. Most of the references rest on desorption peaks with an assumed prefactor, and are uncertain by about 15%. The largest misses, on diamond, are each for one mechanism. ", "In 94 random steps of this kind, a second search with two to four times the tries found a path more than 0.1 eV lower, or one with no barrier, in 6, where barriers averaged 1.0 eV. Six slower ones hadn't ended, and neither search can find a mechanism that wasn't among its routes.", "On our structures, mostly of non-metals, VASP's single points repeated 133 of r²SCAN+rVV10's barriers to 0.008 eV on average (1% of their mean size), and 159 reaction energies to 0.012 eV (1%). A finer k-mesh moved such values by under 0.01 eV on average (under 1%), and by 0.17 eV at most.", "Energies are electronic ones, extrapolated to no smearing, with no zero-point, thermal or entropy terms and no spin–orbit coupling. They hold for this slab and coverage, and the slab's size wasn't varied for this case."], "reacting_bonds": {"site_and_mechanism": "the two groups join and leave", "bonds_to_form": ["Cl146–H145"], "bonds_to_break": ["Ge15–H145"], "bonds_free_to_break_or_stay": ["Ge11–Cl146"]}, "outcome": "One saddle was found on the path. The path's largest rise is from the surface before the step to the products apart.", "values": [{"quantity": "barrier", "definition": "The energy of the saddle less that of the surface before the step.", "eV": {"r²SCAN+rVV10": 1.42, "HSE06-D3(BJ)": 1.41, "rev-vdW-DF2": 1.18, "RPBE": 1.21}, "agreement": "The slab's 3 methods with dispersion span 0.24 eV, or 17% of r²SCAN+rVV10's value.", "zero_point_term_to_add_eV": {"r²SCAN+rVV10": -0.07}}, {"quantity": "reverse barrier", "definition": "The energy of the saddle less that of the path's end.", "eV": {"r²SCAN+rVV10": 0.01, "HSE06-D3(BJ)": 0.06, "rev-vdW-DF2": 0.04, "RPBE": 0.06}, "agreement": "The slab's 3 methods with dispersion span 0.05 eV.", "zero_point_term_to_add_eV": {"r²SCAN+rVV10": -0.04}}, {"quantity": "largest rise", "definition": "Each method's own largest rise from one state to a later one, between the reactants and the products, among the states that it calculated. In r²SCAN+rVV10 it's from the surface before the step to the products apart.", "eV": {"r²SCAN+rVV10": 1.82, "HSE06-D3(BJ)": 1.75, "rev-vdW-DF2": 1.48, "RPBE": 1.21}, "agreement": "The slab's 3 methods with dispersion span 0.34 eV, or 19% of r²SCAN+rVV10's value.", "zero_point_term_to_add_eV": {"r²SCAN+rVV10": -0.05}}, {"quantity": "reaction energy", "definition": "The energy of the products apart less that of the surface before the step. It's negative where the step releases energy. The surface after is the lowest of 3 relaxed forms.", "eV": {"r²SCAN+rVV10": 1.82, "HSE06-D3(BJ)": 1.75, "rev-vdW-DF2": 1.48, "RPBE": 1.15}, "agreement": "The slab's 3 methods with dispersion agree on the sign, and span 0.34 eV, or 19% of r²SCAN+rVV10's value. RPBE, without dispersion, has the same sign as r²SCAN+rVV10.", "zero_point_term_to_add_eV": {"r²SCAN+rVV10": -0.05}}, {"quantity": "reaction energy before anything leaves", "definition": "The energy of the path's end less that of the surface before the step.", "eV": {"r²SCAN+rVV10": 1.41, "HSE06-D3(BJ)": 1.35, "rev-vdW-DF2": 1.15, "RPBE": 1.15}, "agreement": "The slab's 3 methods with dispersion agree on the sign, and span 0.26 eV, or 18% of r²SCAN+rVV10's value. RPBE, without dispersion, has the same sign as r²SCAN+rVV10.", "zero_point_term_to_add_eV": {"r²SCAN+rVV10": -0.03}}, {"quantity": "desorption energy of what leaves", "definition": "The energy of the products apart less that of the path's end. It includes the surface's relaxation afterwards, and no barrier to it was searched for.", "eV": {"r²SCAN+rVV10": 0.41, "HSE06-D3(BJ)": 0.4, "rev-vdW-DF2": 0.34, "RPBE": 0.01}, "agreement": "The slab's 3 methods with dispersion agree on the sign, and span 0.07 eV, or 17% of r²SCAN+rVV10's value.", "zero_point_term_to_add_eV": {"r²SCAN+rVV10": -0.03}}], "rate_constants": {"about": "log₁₀ of rates in s⁻¹ over one saddle at one site, by harmonic transition-state theory. Each takes its method's energies, and r²SCAN+rVV10's quantum vibrations of the atoms that the zero-point terms cover, with those under 50 cm⁻¹ raised to that. The spread is that of the methods with dispersion. It isn't the whole error, since tunnelling, other paths, anharmonic motion and the other atoms' entropy are left out. None is given where a barrier is too low for the theory, or from a molecule that the method binds by under 3kT. They haven't been checked against measurements, and aren't rates of growth or etching.", "tables": [{"of": "From the surface before the step over the saddle. The products lie above this saddle, so the whole step can be far slower.", "rates": [{"celsius": 300, "log10_per_second": {"r²SCAN+rVV10": 0.8, "HSE06-D3(BJ)": 0.9, "rev-vdW-DF2": 2.9, "RPBE": 2.7}, "spread_in_decades": 2.1}, {"celsius": 400, "log10_per_second": {"r²SCAN+rVV10": 2.6, "HSE06-D3(BJ)": 2.7, "rev-vdW-DF2": 4.4, "RPBE": 4.2}, "spread_in_decades": 1.8}, {"celsius": 500, "log10_per_second": {"r²SCAN+rVV10": 3.9, "HSE06-D3(BJ)": 4.0, "rev-vdW-DF2": 5.5, "RPBE": 5.3}, "spread_in_decades": 1.6}]}]}, "states": {"about": "All of these are r²SCAN+rVV10's, unless a key names another method. An atom's number is its place in the cell, and a bonded neighbour is any atom within about 1.3 times the sum of the covalent radii, which at a saddle can be a mere contact. Energies count from the surface before the step, with any arriving gas far away. An imaginary wavenumber is from DFT's curvature along a direction that the optimiser's model gave, so its size is a lower limit. Stiff vibrations are the harmonic ones above 1300 cm⁻¹, of the atoms around the reacting bonds alone. Bader's charges are left out where their basins were doubtful, and on a slab with covalent bonds between like atoms, where their signs can mislead. Löwdin's are on another scale, and are too positive by the electrons that their orbitals miss, as their mean shows. A slab's gap and edges are those of the whole thin slab at its k-points, surface states and underside included, so they aren't the material's own. Those points omit Γ, so they can overstate even the slab's gap, and serve only to compare states. Where a molecule has no bound empty level, its LUMO is a state of its box. The dipole is the whole cell's, and is positive where its positive end is on top.", "in_order": [{"state": "the surface before the step", "is": "a minimum", "energy_eV": 0.0, "lengths_Å": {"Cl146–H145": 4.15, "Ge15–H145": 1.54, "Ge11–Cl146": 2.21}, "stiff_vibrations_per_cm": [2065], "bonded_neighbours_Å": {"Ge11": "Cl146 2.21, Ge27 2.46, Ge23 2.47, Sn12 2.78", "Ge15": "H145 1.54, Ge31 2.45, Ge27 2.45, Ge16 2.50", "H145": "Ge15 1.54", "Cl146": "Ge11 2.21"}, "loewdin_charges_e": {"Ge11": 0.23, "Ge15": 0.11, "H145": 0.0, "Cl146": -0.29, "mean of all atoms": 0.03}, "gap_eV": {"r²SCAN+rVV10": 0.75, "HSE06-D3(BJ)": 1.1}, "band_edges_from_the_vacuum_eV": {"r²SCAN+rVV10": {"highest_filled": -5.26, "lowest_empty": -4.51}, "HSE06-D3(BJ)": {"highest_filled": -5.36, "lowest_empty": -4.26}}, "dipole_e_Å": -0.26}, {"state": "the path's start", "is": "a minimum", "energy_eV": 0.0, "lengths_Å": {"Cl146–H145": 4.14, "Ge15–H145": 1.54, "Ge11–Cl146": 2.21}}, {"state": "the saddle", "is": "a saddle", "energy_eV": 1.42, "lengths_Å": {"Cl146–H145": 1.45, "Ge15–H145": 2.03, "Ge11–Cl146": 2.61}, "angles_deg": {"Ge15–H145–Cl146": 160, "Ge11–Cl146–H145": 89}, "imaginary_wavenumber_per_cm": 128, "bonded_neighbours_Å": {"Ge11": "Ge27 2.45, Ge23 2.48, Cl146 2.61, Sn12 2.77", "Ge15": "Ge27 2.49, Ge31 2.51, Ge16 2.51", "H145": "Cl146 1.45", "Cl146": "H145 1.45, Ge11 2.61"}, "loewdin_charges_e": {"Ge11": 0.16, "Ge15": -0.14, "H145": 0.17, "Cl146": -0.12, "mean of all atoms": 0.03}, "gap_eV": {"r²SCAN+rVV10": 0.75, "HSE06-D3(BJ)": 1.1}, "dipole_e_Å": -0.08}, {"state": "the path's end", "is": "a minimum", "energy_eV": 1.41, "lengths_Å": {"Cl146–H145": 1.35, "Ge15–H145": 2.33, "Ge11–Cl146": 2.78}, "stiff_vibrations_per_cm": [2031], "bonded_neighbours_Å": {"Ge11": "Ge27 2.45, Ge23 2.46, Sn12 2.77, Cl146 2.78", "Ge15": "Ge27 2.51, Ge31 2.51, Ge16 2.52", "H145": "Cl146 1.35", "Cl146": "H145 1.35, Ge11 2.78"}, "loewdin_charges_e": {"Ge11": 0.15, "Ge15": -0.17, "H145": 0.22, "Cl146": -0.09, "mean of all atoms": 0.03}, "gap_eV": {"r²SCAN+rVV10": 0.75, "HSE06-D3(BJ)": 1.1}, "dipole_e_Å": -0.05}, {"state": "the surface after the step", "is": "a minimum", "bonded_neighbours_Å": {"Ge11": "Ge27 2.43, Ge23 2.43, Sn12 2.75", "Ge15": "Ge31 2.53, Ge16 2.53, Ge27 2.53"}, "loewdin_charges_e": {"Ge11": 0.14, "Ge15": -0.09, "mean of all atoms": 0.03}, "gap_eV": {"r²SCAN+rVV10": 0.74, "HSE06-D3(BJ)": 1.08}, "band_edges_from_the_vacuum_eV": {"r²SCAN+rVV10": {"highest_filled": -5.12, "lowest_empty": -4.38}, "HSE06-D3(BJ)": {"highest_filled": -5.21, "lowest_empty": -4.13}}, "dipole_e_Å": -0.07}, {"state": "the leaving gas", "is": "a molecule of HCl", "lengths_Å": {"Cl146–H145": 1.28}, "stiff_vibrations_per_cm": [2973], "bonded_neighbours_Å": {"H145": "Cl146 1.28", "Cl146": "H145 1.28"}, "loewdin_charges_e": {"H145": 0.28, "Cl146": -0.19, "mean of all atoms": 0.05}, "homo_lumo_gap_eV": {"r²SCAN+rVV10": 7.77, "HSE06-D3(BJ)": 8.29}}]}, "structures": {"about": "Positions in Å of the reacting groups and the atoms that hold them, with the vacuum along +z. The slab is periodic in its plane, so two bonded atoms may be printed a cell apart. The minima and saddles are r²SCAN+rVV10's.", "the path's start": "Ge11 8.71 7.97 15.37; Sn12 11.40 8.01 16.05; Ge15 8.73 11.99 15.26; Ge16 11.19 12.03 14.86; Ge23 8.10 5.93 14.13; Ge27 8.07 9.96 14.07; Ge31 8.06 14.01 14.06; H145 8.41 12.03 16.77; Cl146 7.46 8.03 17.19", "the saddle": "Ge11 8.83 8.08 15.13; Sn12 11.45 8.03 16.02; Ge15 8.64 11.90 15.57; Ge16 11.05 12.01 14.87; Ge23 8.05 5.91 14.20; Ge27 8.13 10.09 13.92; Ge31 8.05 13.88 14.16; H145 8.06 10.39 16.81; Cl146 7.74 9.06 17.28", "the path's end": "Ge11 8.85 8.04 15.07; Sn12 11.44 8.02 16.02; Ge15 8.63 11.94 15.64; Ge16 11.03 12.02 14.88; Ge23 8.06 5.89 14.16; Ge27 8.11 10.11 13.99; Ge31 8.07 13.88 14.14; H145 7.93 10.17 16.99; Cl146 7.62 8.93 17.40"}, "run_times": ["relaxations with the learned potential PET-MAD and D3(BJ) (146 atoms): 39 s on 8 vCPUs (AMD EPYC).", "r²SCAN+rVV10 relaxation in our DFT code, with the learned potential PET-MAD choosing the steps, 9 runs (144 to 148 atoms): 73 to 960 s each on 16 vCPUs (AMD EPYC, Intel Xeon).", "r²SCAN+rVV10 single point in our DFT code, with a search for lower electronic states, 11 runs (144 to 146 atoms): 189 to 1,497 s each on 16 vCPUs (AMD EPYC, Intel Xeon, Intel Xeon 6975P-C).", "search for the step's paths with the learned potential PET-MAD and D3(BJ) (146 atoms): 656 s on 16 vCPUs (AMD EPYC).", "r²SCAN+rVV10 search for saddles and their ends in our DFT code, with the learned potential PET-MAD choosing the steps (146 atoms): 6,859 s on 16 vCPUs (Intel Xeon).", "r²SCAN+rVV10 relaxation of a molecule in our DFT code, with the learned potential PET-MAD choosing the steps (2 atoms): 18 s on 8 vCPUs (Intel Xeon).", "r²SCAN+rVV10 single point of a molecule in our DFT code, with a search for lower electronic states (2 atoms): 17 s on 8 vCPUs (AMD EPYC).", "rev-vdW-DF2 single point of a molecule in our DFT code, with a search for lower electronic states (2 atoms): 14 s on 8 vCPUs (AMD EPYC).", "RPBE single point of a molecule in our DFT code, with a search for lower electronic states (2 atoms): 9 s on 8 vCPUs (AMD EPYC).", "HSE06-D3(BJ) single point of a molecule in our DFT code, with a search for lower electronic states (2 atoms): 15 s on 8 vCPUs (AMD EPYC).", "rev-vdW-DF2 single point in our DFT code, with a search for lower electronic states (146 atoms): 208 s on 16 vCPUs (Intel Xeon).", "RPBE single point in our DFT code, with a search for lower electronic states (146 atoms): 126 s on 16 vCPUs (AMD EPYC).", "a run of our DFT code that needed more memory, 2 runs (144 to 146 atoms): 578 to 1,232 s each on 16 vCPUs (AMD EPYC, Intel Xeon).", "HSE06-D3(BJ) single point in our DFT code, with a search for lower electronic states (146 atoms): 1,778 s on 32 vCPUs (Intel Xeon).", "rev-vdW-DF2 single points on 3 structures in our DFT code, with a search for lower electronic states (146 atoms): 951 s on 16 vCPUs (AMD EPYC).", "RPBE single points on 3 structures in our DFT code, with a search for lower electronic states (146 atoms): 510 s on 16 vCPUs (AMD EPYC).", "HSE06-D3(BJ) single points on 3 structures in our DFT code, with a search for lower electronic states (146 atoms): 2,850 s on 32 vCPUs (AMD EPYC).", "r²SCAN+rVV10 force constants by finite differences in our DFT code, 4 runs (144 to 146 atoms): 959 to 1,777 s each on 16 vCPUs (AMD EPYC, Intel Xeon).", "r²SCAN+rVV10 force constants by finite differences in our DFT code (2 atoms): 30 s on 8 vCPUs (AMD EPYC)."]}